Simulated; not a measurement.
{"formula": "Na2Ti6O13", "space_group": "C2/m", "property": "the gap and the moments in HISS, a hybrid with two range separations", "method": {"name": "a middle-range hybrid, starting from the crystal as relaxed in r²SCAN", "program": "dft", "run_in": "HISS", "in_general": "HISS has exact exchange only at middle range (Lucero et al., 2012). Spin–orbit coupling and zero-point motion are left out. Allowing for those, in our tests it usually beat HSE06 in main-group semiconductors above 1.5 eV (tetrahedral ones mostly within 0.3), copper and silver halides, and wide-gap ionic crystals, though there it stays too narrow. Narrower gaps were too wide, and transition-metal oxides' by up to 3 eV. The DFT code gives the levels and the moments, and our own scripts find the band edges among them.", "caveats": ["The authors of HISS fitted its three parameters partly to the band gaps of a small set of solids, and this crystal may have been among them."]}, "notes": ["The DFT code calculated the crystal as relaxed in r²SCAN, with no atom moved, in HISS, which has exact exchange only at middle range, on PBE: at most 36%, where two electrons are 0.8 Å apart, and none where they meet or are far apart."], "values": {"band_gap_by_HISS_in_eV": 5.41, "excess_of_the_least_direct_gap_over_the_band_gap_by_HISS_in_eV": 0}, "structure": {"cell": {"a": 15.103, "b": 3.727, "c": 9.204, "beta": 98.97}, "sites": [["Na", "4i", 0.4618, 0, 0.2667], ["Ti", "4i", 0.1148, 0, 0.0956], ["Ti", "4i", 0.1655, 0, 0.4356], ["Ti", "4i", 0.227, 0, 0.7696], ["O", "2a", 0, 0, 0], ["O", "4i", 0.0699, 0, 0.2917], ["O", "4i", 0.1262, 0, 0.6141], ["O", "4i", 0.1625, 0, 0.9127], ["O", "4i", 0.2407, 0, 0.2464], ["O", "4i", 0.2974, 0, 0.571], ["O", "4i", 0.3557, 0, 0.8819]], "relaxed_in": "r²SCAN", "starting_structure": "a measured one from the Crystallography Open Database"}, "notes_on_the_results": {"notes": ["Band gap (HISS): 5.41 eV, direct, at a point near k = (1, 0.33, 0). The valence bands are as high at a point near k = (0.38, 0.42, −0.2), to within 0.01 eV. r²SCAN's own gap is 3.46 eV, and direct. Here k is in the reciprocal axes of the conventional cell."]}, "run_times": {"this_calculation": ["HISS single point with band energies (21 atoms, 25 k-points, bands at 11 k-points): 2.2 min on 16 vCPUs (AMD EPYC)."]}}